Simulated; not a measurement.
{"formula": "Mo3FeB3", "space_group": "Cmcm", "property": "electric field gradients and quadrupole couplings", "method": {"name": "r²SCAN", "program": "dft", "known_error": "In our tests on 74 crystals, none a known magnet or with a U, 83 quadrupole couplings lay typically 10% from the measured ones, but small ones can be far off, and in four salts with nearly degenerate d orbitals Fe's Mössbauer splittings were mostly 1.6 to 3 times too large."}, "notes": ["The gradients are for atoms at rest. Vzz is the tensor's principal value of largest size. A coupling is the size of eQVzz/h, for the isotope's tabulated quadrupole moment Q (Stone, IAEA, INDC(NDS)-0833, 2021). A site's number counts its element's sites in the structure's order.", "The gradients are those of the magnetic state, whose order, uneven filling of the orbitals or slight distortion can give a site a gradient or an asymmetry that the structure's symmetry forbids. Where it makes a site's atoms differ, the largest is given. An NQR line leaves out the hyperfine field of that order, which would split it.", "The remaining notes are on the crystal's structure and ground state.", "r²SCAN puts the magnetic metals Cr, Fe and Co too low in energy beside many of their compounds, so one that has been made can seem unstable, most of all where that element is among its competing phases.", "r²SCAN can give a metal moments that are too large, or that the real one lacks, and can choose the wrong order."], "caution": "Some of these results are doubtful; see the notes after them.", "structure": {"cell": {"a": 3.13, "b": 8.494, "c": 10.877}, "sites": [["Mo", "4c", 0, 0.003, 0.25], ["Mo", "8f", 0, 0.2915, 0.1083], ["Fe", "4a", 0, 0, 0], ["B", "4c", 0, 0.7099, 0.25], ["B", "8f", 0, 0.4083, 0.6064]], "relaxed_in": "r²SCAN", "starting_structure": "a calculated one, made by putting other elements into a structure from the Materials Project or the Crystallography Open Database and relaxing it with the learned potential PET-OMat"}, "values": {"sites": {"Mo1": {"Vzz_1e21_V_per_m2": -3.28, "asymmetry": 0.04, "isotope": "95Mo", "quadrupole_coupling_size_MHz": 1.75, "highest_NQR_line_MHz": 0.524}, "Mo2": {"Vzz_1e21_V_per_m2": 2.62, "asymmetry": 0.08, "isotope": "95Mo", "quadrupole_coupling_size_MHz": 1.39, "highest_NQR_line_MHz": 0.417}, "Fe": {"Vzz_1e21_V_per_m2": 1.56, "asymmetry": 0.58}, "B1": {"Vzz_1e21_V_per_m2": -0.17, "asymmetry": 0.1, "Vzz_axis": "along a", "isotope": "11B", "quadrupole_coupling_size_MHz": 0.172, "highest_NQR_line_MHz": 0.086}, "B2": {"Vzz_1e21_V_per_m2": -0.36, "asymmetry": 0.78, "Vzz_axis": "along a", "isotope": "11B", "quadrupole_coupling_size_MHz": 0.356, "highest_NQR_line_MHz": 0.195}}}, "ground_state": {"method": "r²SCAN", "program": "dft", "energy_above_hull_meV_per_atom": 29, "magnetic_order": "ferromagnetic"}, "notes_on_the_results": {"notes": ["By Löwdin's projections, B1's p orbital along the axis of Vzz holds 0.89 electrons, and the two across it 0.86 each on average; B2's p orbital along the axis of Vzz holds 0.92 electrons, and the two across it 0.88 each on average. These counts move charge from anions to cations, so they compare only between sites with like neighbours, and to about 0.03 electron. In our tests an imbalance of under 0.2 electron followed the gradient poorly.", "At Mo1, Mo2 and Fe, a coarser mesh of k-points may change the gradient by up to a quarter, or by 0.04 × 10²¹ V/m² where it is small."]}, "run_times": {"this_property": ["r²SCAN single point with electric field gradients, 2 runs (14 atoms, spin-polarised): 33 s (648 k-points) and 55 s (1,280 k-points) on 16 vCPUs (AMD EPYC).", "r²SCAN single point (14 atoms, 768 k-points, spin-polarised): 77 s on 16 vCPUs (AMD EPYC).", "Together these used 44 vCPU-minutes."]}}